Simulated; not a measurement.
{"formula": "Ni2HfSb", "space_group": "P6_3/mmc", "property": "dilute substitutional solute", "of": {"solute": "Nb"}, "method": {"name": "r²SCAN supercell, relaxed in a fixed cell and corrected for its strain", "program": "dft", "known_error": "In pure non-magnetic metals, plain r²SCAN missed 22 measured heats of solution by 0.13 eV on average and up to 0.5, 32 changes of volume by 0.6 Å³ and up to 3.8, with transition metals' the worst, and 18 bindings with a vacancy by 0.07 eV and up to 0.2, and all three heats at saturation were 0.3 to 0.7 eV too high; no compound was checked."}, "notes": ["One atom of Nb took the place of one of Hf or Sb or Ni in a supercell of 64 atoms that repeats every 11.0 Å, and the atoms were relaxed in the fixed cell. Each of three unlike sites was calculated.", "The values leave out spin–orbit coupling."], "caution": "The crystal's structure or ground state is in some doubt; see the notes after the results.", "values": {"replaces": "Hf", "heat_of_solution_from_its_element_eV": -0.75, "chemical_potential_of_the_replaced_atom_for_that_heat_from_its_element_eV": -1.78, "heat_of_solution_at_saturation_eV": 0.16, "change_of_volume_Å3_per_solute_atom": -2.7}, "structure": {"cell": {"a": 4.178, "c": 8.232}, "sites": [["Ni", "4f", "1/3", "2/3", 0.5966], ["Hf", "2c", "1/3", "2/3", 0.25], ["Sb", "2a", 0, 0, 0]], "relaxed_in": "r²SCAN", "starting_structure": "a calculated one from the Materials Project"}, "ground_state": {"method": "r²SCAN", "program": "dft", "energy_above_hull_meV_per_atom": 50, "magnetic_order": "none"}, "notes_on_the_results": {"notes": ["Its heat of solution on Hf is −0.75 eV, counted from bcc Nb (space group Im-3m), so dissolving it gives off heat. By these energies the host lies above a mixture of other phases, and so can't grow in equilibrium. The conditions that those would set stand in for its growth, with a chemical potential, counted from the element at 0 K, of −1.78 eV for Hf. The heat would be 1.20 eV on Sb and 2.36 eV on Ni. At saturation the heat on Hf is 0.16 eV, with chemical potentials, counted from the elements at 0 K, of −0.91 eV for Nb and −1.78 eV for Hf, in equilibrium with solid HfNi₃ from the Materials Project and solid NbNi₃ from the Materials Project. The higher the heat at saturation, the less dissolves. The host lies 50 meV per atom above its competing phases of other formulas, and is taken as level with them for the chemical potentials, which is a convention: setting them by the host and some of those phases could move a heat by many times that much.", "With the Nb on Hf, relaxing moves the nearest atoms: 8 Ni by 0.04 Å inwards on average; 6 Sb by 0.01 Å inwards. The Nb stays on the site, and as nearest neighbours has 8 Ni at 2.68 to 2.83 Å and 6 Sb at 3.16 Å. By the cell's stress and the host's bulk modulus, each atom of Nb would shrink the crystal by 2.7 Å³, or 17% of a mean atom's volume. The Nb has next to no moment.", "On Sb the Nb would change the volume by +1.6 Å³, and has 6 Ni at 2.42 Å. On Ni it would change the volume by +13.4 Å³, and has 4 Ni at 2.38 to 2.94 Å, 3 Sb at 2.65 Å and 4 Hf at 2.89 to 3.01 Å.", "No site between the atoms was calculated. Each cell was relaxed again after the Nb had been pushed 0.3 Å off its place, so that no symmetry could hold it. That gained no more than 0.02 eV. A lower form may still have been missed. Zero-point motion and the entropy of vibrations are left out.", "The remaining notes are on the crystal's structure and ground state.", "Learned potentials relaxed some other structures of this formula and put them higher, and DFT didn't calculate them, so one may still be lower."]}, "run_times": {"this_property": ["Choice of a supercell: 3 s on 16 vCPUs (Intel Xeon).", "r²SCAN single point, 3 runs (8 atoms, 1,152 k-points): 28 to 42 s each on 4 vCPUs, summing to 99 s.", "r²SCAN single point, 6 runs (64 atoms): from 55 s (16 k-points, spin-polarised) to 3.7 min (144 k-points) on 16 vCPUs (AMD EPYC), summing to 12 min.", "r²SCAN relaxation in a fixed cell, 9 runs (64 atoms, 16 k-points): from 35 s (4 steps) to 2.5 min (5 steps) on 16 vCPUs, summing to 12 min.", "Together these used 6.7 vCPU-hours.", "Its runs, timed or not, include those on the perfect crystal, but not any shared ones behind its elements' energies and its competing phases."]}}